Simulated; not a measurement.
{"formula": "Ca2Ir2In", "space_group": "C2/c", "property": "Mössbauer parameters", "of": {"nucleus": "193Ir"}, "method": {"name": "r²SCAN", "program": "dft", "known_error": "These runs use's own PAW data, which differ from the ground state's."}, "notes": ["Spin–orbit coupling is left out, which can move the gradients at and beside Ir and In. In our tests it moved some heavy elements' by next to nothing, and Bi's in Bi₂Se₃ by over half."], "structure": {"cell": {"a": 10.205, "b": 5.668, "c": 7.988, "beta": 104.1}, "sites": [["Ca", "8f", 0.1473, 0.1458, 0.1457], ["Ir", "8f", 0.144, 0.345, 0.5103], ["In", "4e", 0, 0.6178, 0.25]], "relaxed_in": "r²SCAN", "starting_structure": "a calculated one, made by putting other elements into a structure from the Materials Project or the Crystallography Open Database and relaxing it with the learned potential PET-OMat"}, "values": {"sites": {"Ir": {"isomer_shift_mm_per_s": 1.45, "quadrupole_splitting_mm_per_s": -2.58, "Vzz_1e21_V_per_m2": -16.0, "asymmetry": 0.52, "Vzz_axis": "towards a neighbouring Ir"}}}, "ground_state": {"method": "r²SCAN", "program": "dft", "energy_above_hull_meV_per_atom": 33, "magnetic_order": "none"}, "notes_on_the_results": {"notes": ["The parameters are for atoms at rest. Velocities are for the γ ray of 73 keV. The splitting has the sign of eQVzz, for the ground level's tabulated quadrupole moment Q of +751 mb (Stone, IAEA, INDC(NDS)-0833, 2021).", "By Löwdin's projections in the DFT code, Ir's d orbitals hold 8.21 electrons, and dxy + dx²−y² − (dxz + dyz)/2 − dz² is +0.33, with z along the axis of Vzz. These counts move charge from anions to cations, so they compare only between sites with like neighbours, and to about 0.03 electron. A positive imbalance makes Vzz more positive, but uneven p orbitals, which aren't counted, often outweigh it.", "The isomer shift is against Ir metal, from the density at the nucleus by a straight line that is fitted to the measured shifts of 7 sites. So few sites make the known error itself unsure, and five of them are complex ions, which we calculated in salts of our own choice.", "The remaining notes are on the crystal's structure and ground state.", "Another structure of this formula, one from Alexandria in space group Immm, lies 21 meV per atom below the crystal."]}, "run_times": {"this_property": ["r²SCAN single point with electric field gradients (10 atoms, 1,920 k-points): 49 s on 16 vCPUs (Intel Xeon).", "r²SCAN single point with electric field gradients on a coarser k-mesh as a check (10 atoms, 810 k-points): 68 s on 4 vCPUs (Intel Xeon).", "r²SCAN single point (10 atoms, 400 k-points): 15 s on 16 vCPUs (AMD EPYC).", "Together these used 22 vCPU-minutes."]}}